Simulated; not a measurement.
{"formula": "FeCo5", "space_group": "P-1", "property": "orbital make-up of the electronic states", "method": {"name": "r²SCAN, with Löwdin's projections of the states", "program": "our DFT code", "known_error": "In our tests on 61 crystals, our DFT code and VASP agreed within 0.05 eV on a centre and 1 point on a share nine times in ten, but another choice of orbitals often changes a share by 10 to 60% of itself, and typically moves a centre by 0.1 eV, or by 0.3 for an early metal's d and 0.7 for a metal's p."}, "notes": ["Our DFT code projects the states on free atoms' orbitals, made orthogonal by Löwdin's method, and our own script averages over energy, so counts and shares are approximate.", "A shell's centre is the mean energy of the middle 80% of its filled states, over all its element's atoms, and its marks are the means around their 10% and 90% points. Its count includes its share of the bonds, so a formally empty shell has one too.", "Energies are from the Fermi level, and states are counted down to −12 eV. A shell may have gaps between its marks, so its centre is a mean and needn't be a level. Weight in a distant band can pull a mark far out, and the centre too.", "Densities of states are of both spins, and are converged to about 5%, except beside narrow peaks and in dips. Those at the Fermi level are averaged over about 0.1 eV, so beside a steep edge they take in its tail.", "The rest of the states lies in shells that aren't named, such as most elements' outer s, or in no orbital, as between the atoms. Most metals' empty p shells aren't projected on, so their neighbours' counts and shares take in part of that weight.", "The remaining notes are on the crystal's structure and ground state.", "r²SCAN puts the magnetic metals Cr, Fe and Co too low in energy beside many of their compounds, so one that has been made can seem unstable, most of all where that element is among its competing phases.", "r²SCAN can give a metal moments that are too large, or that the real one lacks, and can choose the wrong order."], "structure": {"cell": {"a": 2.436, "b": 4.663, "c": 6.123, "alpha": 77.94, "beta": 82.46, "gamma": 79.98}, "sites": [["Fe", "1a", 0, 0, 0], ["Co", "1e", 0.5, 0.5, 0], ["Co", "2i", 0.1631, 0.167, 0.334], ["Co", "2i", 0.3293, 0.3334, 0.6682]], "relaxed_in": "r²SCAN", "starting_structure": "a calculated one from the Alexandria database"}, "values": {"filled_shells": {"Fe 3d": {"electrons_per_atom": 6.7, "centre_eV": -3.19, "lower_mark_eV": -5.4, "upper_mark_eV": -1.4}, "Co 3d": {"electrons_per_atom": 7.7, "centre_eV": -3.25, "lower_mark_eV": -5.3, "upper_mark_eV": -1.4}}, "states_at_the_fermi_level_per_eV_per_atom": 0.81, "mean_states_per_eV_per_atom_in_ranges_from_the_fermi_level": {"−1.5 to 0 eV": 0.53, "−0.3 to 0 eV": 0.75, "0 to 0.3 eV": 0.9, "0 to 1.5 eV": 1.23}, "shares_at_the_fermi_level_percent": {"Co 3d": 79, "Fe 3d": 9, "the rest": 12}, "states_at_the_fermi_level_per_eV_per_atom_of_its_element": {"Fe 3d": 0.42, "Co 3d": 0.77}}, "ground_state": {"method": "r²SCAN", "program": "our DFT code", "energy_above_hull_meV_per_atom": 17, "magnetic_order": "ferromagnetic"}, "notes_on_the_results": {"notes": ["Within 1.5 eV of the Fermi level the density of states, per eV and atom and averaged over about 0.1 eV, is highest (1.51) at +0.70 eV. Within 1.5 eV of the Fermi level it is lowest (0.35) at −1.05 eV."]}, "run_times": {"this_property": ["Our DFT code, r²SCAN single point with density of states (6 atoms, 720 k-points, 4,455-point k-mesh for the density of states, spin-polarised): 2.5 min on 16 vCPUs (Intel Xeon)."]}}